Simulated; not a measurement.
{"formula": "SrPdH3", "space_group": "Pm-3m", "property": "plasma frequency and Fermi velocity", "method": {"name": "r²SCAN", "program": "The DFT code and BoltzTraP2 26.3.1", "known_error": "In our tests on 28 metals, its plasma frequencies missed the measured ones by 13% in the median and were mostly too high, most of all in the magnets Fe and FeSn, at 1.7 and 2.6 times the measured."}, "notes": ["BoltzTraP2 interpolated the bands from 140 irreducible k-points. The sums over the Fermi surface are at 300 K, without spin–orbit coupling. The plasma frequency is Drude's, unscreened. All electrons are taken to have one mean free path λ, which isn't calculated. Correlations that make electrons heavier are left out."], "values": {"plasma_frequency_eV": 5.64, "rms_fermi_velocity_1e5_m_per_s": 10.3, "resistivity_times_mean_free_path_1e-16_ohm_m2": 15.9}, "structure": {"cell": {"a": 3.824}, "sites": [["Sr", "1a", 0, 0, 0], ["Pd", "1b", 0.5, 0.5, 0.5], ["H", "3c", 0, 0.5, 0.5]], "relaxed_in": "r²SCAN", "starting_structure": "a calculated one from the Materials Project"}, "ground_state": {"method": "r²SCAN", "program": "dft", "energy_above_hull_meV_per_atom": 0, "magnetic_order": "none"}, "notes_on_the_results": {"notes": ["On their own k-mesh, these sums have 0.13 states per eV and atom at the Fermi level."]}, "run_times": {"this_property": ["r²SCAN single point with band energies, 3 runs (5 atoms, 864 k-points): from 3 s (bands at 60 k-points) to 11 s (bands at 320 k-points) on 4 vCPUs, summing to 19 s.", "BoltzTraP2, band interpolation and Boltzmann transport, 2 runs (5 atoms, 2 bands): 4 s (60 irreducible k-points) and 4 s (140 irreducible k-points) on 4 vCPUs (AMD EPYC).", "Together these used 1.8 vCPU-minutes."]}}